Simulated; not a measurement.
{"formula": "Sc6Ga2O", "space_group": "Fm-3m", "property": "phonon-limited electrical resistivity", "method": {"name": "An attempt at harmonic phonons and their coupling to each spin's electrons by linear response in PBEsol, without spin–orbit coupling", "program": "dft", "known_error": "It leaves out magnons and disorder of the spins, and in our tests it gave 0.24 to 0.79 times the measured resistivities of seven magnets that are ordered at 300 K, and Fe's current a polarisation of 21%, against 77% measured in a film (arXiv:2412.20531)."}, "notes": ["It's in PBEsol since we don't run r²SCAN's linear response on magnets.", "The remaining notes are on the crystal's structure and ground state.", "r²SCAN can give a metal moments that are too large, or that the real one lacks, and can choose the wrong order."], "values": {"resistivity_300K_microohm_cm": null}, "structure": {"cell": {"a": 8.753}, "sites": [["Sc", "24e", 0.2517, 0, 0], ["Ga", "8c", 0.25, 0.25, 0.25], ["O", "4a", 0, 0, 0]], "relaxed_in": "r²SCAN", "starting_structure": "a calculated one from the Alexandria database"}, "ground_state": {"method": "r²SCAN", "program": "dft", "energy_above_hull_meV_per_atom": 47, "magnetic_order": "ferromagnetic"}, "notes_on_the_results": {"notes": ["No value is given. PBEsol loses its moments, so the response would be of another state than the ground state's. Either state may be the real one."]}, "run_times": {"this_property": ["PBEsol single point (9 atoms, 4×4×4 k-mesh, spin-polarised): 10 s on 4 vCPUs (Intel Xeon Platinum 8259CL).", "PBEsol relaxation (9 atoms, 6×6×6 k-mesh, spin-polarised, 5 steps): 18 s on 4 vCPUs (Intel Xeon).", "PBEsol single point, 2 runs (9 atoms, 8×8×8 k-mesh): 12 s and 19 s (spin-polarised) on 4 vCPUs (Intel Xeon).", "Together these used 3.9 vCPU-minutes."]}}